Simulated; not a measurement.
{"title": "Selective deposition: binding and first reactions of HfCl₄ [hafnium tetrachloride] on Si(100)-(2×1), with one H on each dimer atom", "notation": "A star marks what is bound to the surface.", "series": [{"series": "Selective deposition: HfCl₄ [hafnium tetrachloride] on each surface", "what_changes": "the surface"}, {"series": "Selective deposition: each precursor on Si(100)-(2×1), with one H on each dimer atom", "what_changes": "the precursor"}], "method": {"slab": "The slab was cut from the bulk crystal, with 7 atomic layers and an H-capped back. The lowest 2 layers and their H are held. For this record DFT relaxed all but the 32 held atoms of the slab's 80 (Si₅₆H₂₄), in a periodic cell of 10.87 by 10.87 Å at 90° (1.18 nm²) that is 30 Å high.", "dft": "Plane-wave PAW DFT, with a cutoff of 510 eV (around which the plane waves fade out), a 2×2 mesh of k-points shifted from Γ by 0.5 and 0.5 of a step, Gaussian smearing of 0.01 eV and a dipole correction. Each gas is one molecule in a box, at the same cutoff. Structures were converged on r²SCAN+rVV10's own forces, to 0.03 eV/Å unless a doubt says otherwise, by our optimiser, in which a learned potential only chooses the next point. Each energy is then a single point with a search for lower electronic states, magnetic ones included. The values in HSE06-D3(BJ), optB88-vdW, rev-vdW-DF2 and ωB97M-V are such single points on r²SCAN+rVV10's structures, and not those methods' own minima or saddles.", "search_for_poses": "Poses of the whole molecule were proposed by the learned potential PET-MAD-S 1.6.0 and another learned potential, from 208 starts and by brief heating. DFT relaxed 6 of the lowest. The bound state is the lowest that stayed whole, of those and of the reactions' own starts, and a lower one may exist.", "search_for_reactions": "The sorts of reaction were chosen by rule, from the molecule's groups and the face's sites. Each was searched with the potential PET-MAD (PET-MAD-S 1.6, learned from r²SCAN without spin), with D3(BJ) added, from many docked starts at a few sites of each kind and from the lowest poses, by climbing from half-made bonds and by driving them. A second search with a learned potential proposed further paths. DFT followed the likeliest paths of the likeliest sorts, going by their tops and by how firmly their products are held. A product is its own path's, and a lower one may lie at another site. A saddle has a negative curvature in DFT, and was followed down on both sides. No barrier was searched for between the gas, the bound state and a path's own start. A lower path, or another reaction altogether, may exist.", "warnings": "The optimiser's points go through the program's interface for dynamics, which can warn of a trajectory's energy whenever the search jumps to an unrelated structure. A real change of electronic state at a given structure shows against its single point, and is then listed as a doubt.", "states": "All of these are r²SCAN+rVV10's, unless a key names another method. An atom's number is its place in the cell, and a bonded neighbour is any atom within about 1.3 times the sum of the covalent radii, which at a saddle can be a mere contact. Energies count from the surface before the step, with any arriving gas far away. An imaginary wavenumber is from DFT's curvature along a direction that the optimiser's model gave, so its size is a lower limit. Bader's charges are left out where their basins were doubtful, and on a slab with covalent bonds between like atoms, where their signs can mislead. Löwdin's are on another scale, and are too positive by the electrons that their orbitals miss, as their mean shows. A slab's gap and edges are those of the whole thin slab at its k-points, surface states and underside included, so they aren't the material's own. Those points omit Γ, so they can overstate even the slab's gap, and serve only to compare states. Where a molecule has no bound empty level, its LUMO is a state of its box. The dipole is the whole cell's, and is positive where its positive end is on top. Lists of vibrations hold the other atoms still, and so can give a smaller imaginary one. Positions are those of the molecule and the atoms that hold it, with the vacuum along +z."}, "known_errors": ["This method's transition states missed our check against measurements: r²SCAN+rVV10 put 18 of 19, mostly of small molecules on silicon and metals, lower against the gas than experiments do, and was off by 0.38 eV on average (76% of their mean size, or 3.7 decades in a rate at 250 °C), and rev-vdW-DF2 by 0.30 eV (59%). A second check judged r²SCAN+rVV10's mean errors by pass marks that we fixed beforehand. Its measurements are mostly of small molecules, and its desorptions mostly of weakly bound ones, near 200 K. The 55 free-energy barriers to desorption from metals were 22% off, mostly too high, which passes, but is no better than guessing one value for all (rev-vdW-DF2 was 30% off, mostly too low, and misses). Without Au and Ag r²SCAN+rVV10's error is 32%, which would miss. The 31 on bare oxides and graphite were 18% off, which passes (rev-vdW-DF2 was 29% off, and misses). The 20 prefactors of desorption were 1.5 decades off, mostly too high, which only just passes, but is no better than guessing one value for all. The 16 free-energy barriers to a first reaction on metals were 26% off, mostly too low, which misses (rev-vdW-DF2 was 26% off, mostly too low, and misses). The 14 free-energy barriers to a layer's decomposition on metals were 51% off, mostly too high, which misses, and is no better than guessing one value for all (rev-vdW-DF2 was 50% off, and misses). The worst was four times too high, in a perfect layer that left its fragments no free site, and 3 more layers gave no value. The 10 chances that a precursor reacts at a collision were 4.2 decades off, too high in 8, which misses, and is no better than guessing one value for all (rev-vdW-DF2 was 4.0 decades off, too high in 8, and misses). About half of those references are our estimates from the dose that saturates a face, whereas the calculation is for its best site. The 12 chances that H₂ or CH₄ reacts at a collision with a metal were 1.6 decades off, too high in 12, which passes (rev-vdW-DF2 was 1.0 decades off, too high in 10, and passes). The 43 full layers' densities were 27% off, which misses. On metals the outcome was right for 42 of 43 molecules that react on heating, and 18 of 27 that leave whole, which misses. Another 5 of its slowest cases hadn't ended. No rate was checked for a precursor of Mo, Ru or Hf, on a native oxide, or for any precursor on a layer.", "In r²SCAN+rVV10, 39 bound states moved by 0.02 eV on average (1% of the binding), and by 0.2 eV at most. The tops of 34 fastest reactions moved by 0.11 eV (11% of the barrier): four were lower by 0.1 to 0.5 eV, and three were higher, the worst by 0.8 and 1.2 eV. Once a slower reaction's top fell by 0.5 eV, which made it the fastest. Both searches share their potentials and their rules for sites, so they can miss the same path.", "Outside the rates, energies are electronic ones, extrapolated to no smearing, with no zero-point, thermal or entropy terms and no spin–orbit coupling. They hold for this slab and coverage, and the slab's size wasn't varied for this case.", "The face is one ideal slab, without steps, defects or impurities other than any that its description names, and it carries one such molecule in each cell.", "These are calculated steps on ideal slabs, and no forecast of whether or where a film grows, even where the methods agree. A rule that we built on such steps called 22 of 50 published cases of selective deposition rightly (44%), where always saying “no selectivity” gets 25.", "Our H-terminated Si(100) is taken to keep all its H, but a dimer's loss of H₂ costs only 2.2 eV on average in r²SCAN+rVV10. So a hot face has some bare dimers, whose reactions are left out, and can outweigh those that are given."], "doubts": ["This is the flat monohydride, whereas a wafer that was last cleaned in HF is rougher and richer in H."], "binding": {"value": {"quantity": "adsorption energy, which is negative where it binds. With its sign turned it's the barrier to desorption, if none lies in the way of adsorption", "eV": {"r²SCAN+rVV10": -0.46, "HSE06-D3(BJ)": -0.69, "optB88-vdW": -0.57, "rev-vdW-DF2": -0.42, "ωB97M-V": -0.58}, "agreement": "The slab's 5 methods with dispersion agree on the sign, and span 0.27 eV, or 59% of r²SCAN+rVV10's value."}, "relaxed_poses_above_the_lowest_in_r²SCAN+rVV10_eV": "0.00, 0.00, 0.01, 0.01, 0.01, 0.19. These are the relaxations' own energies, before any search for a lower magnetic state.", "held_by": "no bond or hydrogen bond, going by distances", "shortest_distances_Å": {"its Hf to the face's H": 2.32}, "states": {"the surface alone": {"bonded_neighbours_Å": {"Si49": "H73 1.49, Si41 2.36, Si48 2.36, Si52 2.41", "H73": "Si49 1.49"}, "loewdin_charges_e": {"Si49": 0.15, "H73": -0.04, "mean of all atoms": 0.04}, "gap_eV": {"r²SCAN+rVV10": 1.69, "HSE06-D3(BJ)": 2.12}, "band_edges_from_the_vacuum_eV": {"r²SCAN+rVV10": {"highest_filled": -5.24, "lowest_empty": -3.56}, "HSE06-D3(BJ)": {"highest_filled": -5.49, "lowest_empty": -3.37}}, "dipole_e_Å": 0.04}, "the free molecule": {"bonded_neighbours_Å": {"Hf81": "Cl85 2.30, Cl82 2.30, Cl84 2.30, Cl83 2.30"}, "loewdin_charges_e": {"Hf81": 1.18, "mean of all atoms": 0.04}, "homo_lumo_gap_eV": {"r²SCAN+rVV10": 5.88, "HSE06-D3(BJ)": 6.82}}, "the bound molecule": {"bonded_neighbours_Å": {"Si49": "H73 1.51, Si48 2.35, Si41 2.35, Si52 2.40", "H73": "Si49 1.51, Hf81 2.32", "Hf81": "Cl84 2.30, Cl85 2.31, Cl82 2.32, Cl83 2.32, H73 2.32"}, "loewdin_charges_e": {"Si49": 0.2, "H73": -0.14, "Hf81": 1.14, "mean of all atoms": 0.04}, "gap_eV": {"r²SCAN+rVV10": 1.67, "HSE06-D3(BJ)": 2.1}, "dipole_e_Å": -0.22}}, "vibrations": {"method": "r²SCAN+rVV10, harmonic, with imaginary wavenumbers written as negative", "moving_atoms": "HCl4Hf", "zero_point_energy_less_the_reactants_eV": 0.01, "wavenumbers_per_cm": [2029, 619, 605, 386, 382, 376, 368, 122, 119, 114, 103, 101, 60, 51, 46, 33, 16, 11]}, "positions_Å": "Si41 15.03 6.74 13.73; Si48 12.29 3.99 13.73; Si49 14.12 4.91 14.89; Si52 15.82 3.21 14.94; H73 13.76 5.27 16.31; Hf81 12.76 6.27 18.15; Cl82 10.92 5.34 17.07; Cl83 13.69 8.10 17.07; Cl84 11.80 7.22 20.01; Cl85 14.27 4.75 19.02"}, "reactions": [{"sort": "a swap of its Cl for the hydrogen of the face's Si–H", "equation": "Si–H* + HfCl₄ → Si–Cl* + HfHCl₃", "reacting_bonds": {"where_the_path's_search_began": "at a SiH bonded to three Si", "bonds_to_form": ["Si55–Cl82", "Hf81–H79"], "bonds_to_break": ["Si55–H79"], "bonds_free_to_break_or_stay": ["Hf81–Cl82"]}, "outcome": "One saddle was found on the path.", "values": [{"quantity": "barrier, from the bound molecule to the highest saddle", "eV": {"r²SCAN+rVV10": 1.17, "HSE06-D3(BJ)": 1.15, "optB88-vdW": 1.16, "rev-vdW-DF2": 1.11, "ωB97M-V": 1.27}, "agreement": "The slab's 5 methods with dispersion span 0.16 eV, or 14% of r²SCAN+rVV10's value."}, {"quantity": "energy of the highest saddle, from the reactants apart", "eV": {"r²SCAN+rVV10": 0.71, "HSE06-D3(BJ)": 0.46, "optB88-vdW": 0.59, "rev-vdW-DF2": 0.69, "ωB97M-V": 0.69}, "agreement": "The slab's 5 methods with dispersion agree on the sign, and span 0.25 eV, or 35% of r²SCAN+rVV10's value."}, {"quantity": "reaction energy with all the products on the surface, from the reactants apart", "eV": {"r²SCAN+rVV10": 0.51, "HSE06-D3(BJ)": 0.22, "optB88-vdW": 0.4, "rev-vdW-DF2": 0.52, "ωB97M-V": 0.34}, "agreement": "The slab's 5 methods with dispersion agree on the sign, and span 0.30 eV, or 59% of r²SCAN+rVV10's value."}, {"quantity": "reaction energy with the by-product in the gas, from the reactants apart", "eV": {"r²SCAN+rVV10": 1.2, "HSE06-D3(BJ)": 1.09, "optB88-vdW": 1.1, "rev-vdW-DF2": 1.11, "ωB97M-V": 1.08}, "agreement": "The slab's 5 methods with dispersion agree on the sign, and span 0.12 eV, or 10% of r²SCAN+rVV10's value."}, {"quantity": "desorption energy of the by-product, which includes the surface's relaxation afterwards, with no barrier searched for", "eV": {"r²SCAN+rVV10": 0.69, "HSE06-D3(BJ)": 0.87, "optB88-vdW": 0.7, "rev-vdW-DF2": 0.59, "ωB97M-V": 0.74}, "agreement": "The slab's 5 methods with dispersion agree on the sign, and span 0.28 eV, or 41% of r²SCAN+rVV10's value."}], "states": [{"state": "the path's start", "is": "a minimum", "energy_eV": -0.45, "lengths_Å": {"Si55–Cl82": 3.89, "Hf81–H79": 2.32, "Si55–H79": 1.51, "Hf81–Cl82": 2.32}, "bonded_neighbours_Å": {"Si55": "H79 1.51, Si47 2.35, Si42 2.35, Si54 2.40", "H79": "Si55 1.51, Hf81 2.32", "Hf81": "Cl83 2.30, Cl84 2.32, Cl85 2.32, Cl82 2.32, H79 2.32", "Cl82": "Hf81 2.32"}, "loewdin_charges_e": {"Si55": 0.2, "H79": -0.14, "Hf81": 1.15, "Cl82": -0.27, "mean of all atoms": 0.04}, "gap_eV": {"r²SCAN+rVV10": 1.67, "HSE06-D3(BJ)": 2.11}, "dipole_e_Å": -0.24}, {"state": "the saddle", "is": "a saddle", "energy_eV": 0.71, "lengths_Å": {"Si55–Cl82": 2.27, "Hf81–H79": 1.89, "Si55–H79": 1.91, "Hf81–Cl82": 2.59}, "angles_deg": {"H79–Si55–Cl82": 75, "Hf81–Cl82–Si55": 84, "Si55–H79–Hf81": 119, "Cl82–Hf81–H79": 68}, "imaginary_wavenumber_per_cm": 34, "bonded_neighbours_Å": {"Si55": "Cl82 2.27, Si42 2.35, Si47 2.39, Si54 2.43", "H79": "Hf81 1.89", "Hf81": "H79 1.89, Cl83 2.31, Cl84 2.32, Cl85 2.32, Cl82 2.59", "Cl82": "Si55 2.27, Hf81 2.59"}, "loewdin_charges_e": {"Si55": 0.32, "H79": -0.23, "Hf81": 1.1, "Cl82": -0.19, "mean of all atoms": 0.04}, "gap_eV": {"r²SCAN+rVV10": 1.67, "HSE06-D3(BJ)": 2.1}, "dipole_e_Å": -0.34}, {"state": "the path's end", "is": "a minimum", "energy_eV": 0.51, "lengths_Å": {"Si55–Cl82": 2.14, "Hf81–H79": 1.85, "Si55–H79": 2.78, "Hf81–Cl82": 2.79}, "bonded_neighbours_Å": {"Si55": "Cl82 2.14, Si47 2.34, Si42 2.35, Si54 2.40", "H79": "Hf81 1.85", "Hf81": "H79 1.85, H78 2.29, Cl83 2.31, Cl84 2.32, Cl85 2.36, Cl82 2.79, Si54 3.29", "Cl82": "Si55 2.14, Hf81 2.79"}, "loewdin_charges_e": {"Si55": 0.34, "H79": -0.29, "Hf81": 1.07, "Cl82": -0.16, "mean of all atoms": 0.04}, "gap_eV": {"r²SCAN+rVV10": 1.67, "HSE06-D3(BJ)": 2.1}, "dipole_e_Å": -0.54, "other_bonds_since_the_reactants": "Si54–Hf81 and H78–Hf81 formed"}, {"state": "the surface after the step", "is": "a minimum", "lengths_Å": {"Si55–Cl82": 2.08}, "bonded_neighbours_Å": {"Si55": "Cl82 2.08, Si47 2.35, Si42 2.35, Si54 2.41", "Cl82": "Si55 2.08"}, "loewdin_charges_e": {"Si55": 0.37, "Cl82": -0.25, "mean of all atoms": 0.04}, "gap_eV": {"r²SCAN+rVV10": 1.67, "HSE06-D3(BJ)": 2.1}, "band_edges_from_the_vacuum_eV": {"r²SCAN+rVV10": {"highest_filled": -5.45, "lowest_empty": -3.78}, "HSE06-D3(BJ)": {"highest_filled": -5.7, "lowest_empty": -3.61}}, "dipole_e_Å": -0.1}, {"state": "the leaving gas", "is": "a molecule of HfHCl₃", "lengths_Å": {"Hf81–H79": 1.81}, "bonded_neighbours_Å": {"H79": "Hf81 1.81", "Hf81": "H79 1.81, Cl84 2.30, Cl85 2.30, Cl83 2.30"}, "loewdin_charges_e": {"H79": -0.25, "Hf81": 1.19, "mean of all atoms": 0.04}, "homo_lumo_gap_eV": {"r²SCAN+rVV10": 5.35, "HSE06-D3(BJ)": 6.31}}], "vibrations_at_its_top": {"method": "r²SCAN+rVV10, harmonic, with imaginary wavenumbers written as negative", "moving_atoms": "HCl4HfSi", "zero_point_energy_less_the_reactants_eV": -0.01, "wavenumbers_per_cm": [1512, 919, 710, 384, 378, 372, 367, 336, 307, 221, 167, 123, 120, 104, 93, 64, 47, 38, 31, 9, -30]}, "positions_Å": {"the saddle": "Si42 6.83 9.41 13.71; Si47 9.58 12.13 13.71; Si54 10.41 8.67 14.93; Si55 8.62 10.32 14.93; H79 8.05 9.14 16.33; Hf81 8.39 9.63 18.12; Cl82 7.92 11.68 16.62; Cl83 6.63 10.22 19.49; Cl84 8.63 7.36 18.57; Cl85 10.46 10.51 18.72", "the surface after the step": "Si42 6.86 9.43 13.72; Si47 9.59 12.16 13.72; Si54 10.37 8.66 14.94; Si55 8.66 10.36 14.91; Cl82 8.12 10.91 16.84"}}, {"sort": "exchange of its Cl with the face's Si–H", "equation": "Si–H* + HfCl₄ → Si–HfCl₃* + HCl", "reacting_bonds": {"where_the_path's_search_began": "at a SiH bonded to three Si, with that group's own hydrogen", "bonds_to_form": ["H77–Cl82", "Hf81–Si53"], "bonds_to_break": ["Si53–H77"], "bonds_free_to_break_or_stay": ["Hf81–Cl82"]}, "outcome": "One saddle was found on the path.", "values": [{"quantity": "barrier, from the bound molecule to the highest saddle", "eV": {"r²SCAN+rVV10": 1.7, "HSE06-D3(BJ)": 1.63, "optB88-vdW": 1.72, "rev-vdW-DF2": 1.64, "ωB97M-V": 1.85}, "agreement": "The slab's 5 methods with dispersion span 0.22 eV, or 13% of r²SCAN+rVV10's value."}, {"quantity": "energy of the highest saddle, from the reactants apart", "eV": {"r²SCAN+rVV10": 1.24, "HSE06-D3(BJ)": 0.94, "optB88-vdW": 1.15, "rev-vdW-DF2": 1.22, "ωB97M-V": 1.26}, "agreement": "The slab's 5 methods with dispersion agree on the sign, and span 0.32 eV, or 26% of r²SCAN+rVV10's value."}, {"quantity": "reaction energy with all the products on the surface, from the reactants apart", "eV": {"r²SCAN+rVV10": 1.03, "HSE06-D3(BJ)": 0.72, "optB88-vdW": 0.92, "rev-vdW-DF2": 1.01, "ωB97M-V": 0.99}, "agreement": "The slab's 5 methods with dispersion agree on the sign, and span 0.31 eV, or 30% of r²SCAN+rVV10's value."}, {"quantity": "reaction energy with the by-product in the gas, from the reactants apart", "eV": {"r²SCAN+rVV10": 1.43, "HSE06-D3(BJ)": 1.11, "optB88-vdW": 1.3, "rev-vdW-DF2": 1.35, "ωB97M-V": 1.38}, "agreement": "The slab's 5 methods with dispersion agree on the sign, and span 0.32 eV, or 22% of r²SCAN+rVV10's value."}, {"quantity": "desorption energy of the by-product, which includes the surface's relaxation afterwards, with no barrier searched for", "eV": {"r²SCAN+rVV10": 0.4, "HSE06-D3(BJ)": 0.4, "optB88-vdW": 0.39, "rev-vdW-DF2": 0.34, "ωB97M-V": 0.39}, "agreement": "The slab's 5 methods with dispersion agree on the sign, and span 0.06 eV, or 15% of r²SCAN+rVV10's value."}], "states": [{"state": "the saddle", "is": "a saddle", "energy_eV": 1.24, "lengths_Å": {"H77–Cl82": 1.36, "Hf81–Si53": 2.75, "Si53–H77": 2.24, "Hf81–Cl82": 2.78}, "angles_deg": {"Si53–H77–Cl82": 150, "Hf81–Cl82–H77": 69, "H77–Si53–Hf81": 62, "Cl82–Hf81–Si53": 78}, "imaginary_wavenumber_per_cm": 239, "bonded_neighbours_Å": {"Si53": "Si45 2.38, Si44 2.39, Si50 2.42, Hf81 2.75", "H77": "Cl82 1.36", "Hf81": "Cl85 2.31, Cl83 2.32, Cl84 2.32, Cl82 2.78, Si53 2.75", "Cl82": "H77 1.36, Hf81 2.78"}, "loewdin_charges_e": {"Si53": -0.24, "H77": 0.21, "Hf81": 1.08, "Cl82": -0.1, "mean of all atoms": 0.04}, "gap_eV": {"r²SCAN+rVV10": 1.7, "HSE06-D3(BJ)": 2.13}, "dipole_e_Å": -0.19}, {"state": "the path's end", "is": "a minimum", "energy_eV": 1.03, "lengths_Å": {"H77–Cl82": 1.32, "Hf81–Si53": 2.69, "Si53–H77": 3.62, "Hf81–Cl82": 2.83}, "bonded_neighbours_Å": {"Si53": "Si44 2.37, Si45 2.37, Si50 2.42, Hf81 2.69", "H77": "Cl82 1.32", "Hf81": "Cl85 2.31, Cl83 2.33, Cl84 2.33, Cl82 2.83, Si53 2.69", "Cl82": "H77 1.32, Hf81 2.83"}, "loewdin_charges_e": {"Si53": -0.22, "H77": 0.25, "Hf81": 1.06, "Cl82": -0.07, "mean of all atoms": 0.04}, "gap_eV": {"r²SCAN+rVV10": 1.68, "HSE06-D3(BJ)": 2.12}, "dipole_e_Å": -0.14}, {"state": "the surface after the step", "is": "a minimum", "lengths_Å": {"Hf81–Si53": 2.65}, "bonded_neighbours_Å": {"Si53": "Si45 2.37, Si44 2.37, Si50 2.42, Hf81 2.65", "Hf81": "Cl84 2.30, Cl83 2.30, Cl85 2.31, Si53 2.65"}, "loewdin_charges_e": {"Si53": -0.23, "Hf81": 1.09, "mean of all atoms": 0.04}, "gap_eV": {"r²SCAN+rVV10": 1.69, "HSE06-D3(BJ)": 2.12}, "band_edges_from_the_vacuum_eV": {"r²SCAN+rVV10": {"highest_filled": -5.35, "lowest_empty": -3.66}, "HSE06-D3(BJ)": {"highest_filled": -5.58, "lowest_empty": -3.46}}, "dipole_e_Å": -0.03}]}], "other_sorts_that_were_searched": [{"sort": "scission of its Hf–Cl bond", "equation": "HfCl₄ → HfCl₃* + Cl*", "outcome": "The potential ranked it behind those above, so DFT didn't follow it."}], "rates": {"about": "Rates are by transition-state theory, from each named method's energies on r²SCAN+rVV10's structures, with a value for each temperature. The spread is the range of the methods' logarithms. rev-vdW-DF2 and optB88-vdW are close kin, so their agreement shows little. Gases are ideal, with their translation, rigid rotation, symmetry number and spin. Calculated vibrations are r²SCAN+rVV10's harmonic ones, of the whole molecule and of the surface's light atoms that it engages. A small imaginary one counts as real, and any under 50 cm⁻¹ is raised to that. Estimated vibrations come from a rule of ours, which turns a gas's rigid motions into soft vibrations and is fitted to calculated ones, so their prefactors are only typical ones. On 919 calculated states, most of them outside that fit, it misses the free energy's thermal part by 12% on average (about 13-fold in a rate at 280 °C), and by far more with bulky ligands, so it's shifted to match a like calculated state where there is one. Every site is taken to cover 0.2 nm², to match the calculated one, to ignore its neighbours and to trap each molecule that strikes it while it's empty. Desorption follows from that by detailed balance. “At once” marks a constant over kT/h, about 10¹³ s⁻¹, where this theory fails and no spread is given. A reaction's rate is how fast an unreacted site is converted for good, if that were its only reaction. A product can fall back until its by-product leaves, or until a further step uses it up, which is assumed to take a second. Only the time that a site spends unreacted is counted, so a rate can exceed that step's. The rate includes the wait for a molecule, so it can't exceed the collisions, and methods that all reach that limit may still differ on the barrier. Tunnelling, other conformers and a weakly bound molecule's free gliding are left out, so the spread isn't the whole error. These are single steps on an ideal face, and not rates of growth.", "celsius": [150, 250, 350, 450], "gas_pressure_Pa": 10, "log10_collisions_with_a_site_per_second": [4.2, 4.1, 4.1, 4.0], "the_whole_molecule": {"vibrations": "calculated", "entropy_of_adsorption_J_per_mol_K_at_250_C_and_1_bar": -160, "desorption": {"log10_prefactor_per_second_at_250_C": 16.2, "arrhenius_activation_energy_eV_at_250_C": {"r²SCAN+rVV10": 0.35, "optB88-vdW": 0.47, "HSE06-D3(BJ)": 0.59, "ωB97M-V": 0.48}, "log10_rate_constant_per_second": {"r²SCAN+rVV10": [12.1, 12.9, "at once", "at once"], "rev-vdW-DF2": [12.5, "at once", "at once", "at once"], "optB88-vdW": [10.7, 11.8, 12.5, 12.9], "HSE06-D3(BJ)": [9.2, 10.6, 11.5, 12.1], "ωB97M-V": [10.5, 11.6, 12.4, 12.9], "spread": [3.3, null, null, null]}}, "log10_share_of_sites_taken_if_it_did_not_react": {"r²SCAN+rVV10": [-7.9, -8.8, -9.3, -9.7], "rev-vdW-DF2": [-8.3, -9.1, -9.6, -10.0], "optB88-vdW": [-6.5, -7.6, -8.4, -8.9], "HSE06-D3(BJ)": [-5.1, -6.5, -7.4, -8.1], "ωB97M-V": [-6.4, -7.5, -8.3, -8.8], "spread": [3.2, 2.6, 2.2, 1.9]}}, "reactions": [{"equation": "Si–H* + HfCl₄ → Si–Cl* + HfHCl₃", "vibrations": "calculated", "over_its_transition_state_from_the_bound_molecule": {"log10_prefactor_per_second_at_250_C": 12.0, "arrhenius_activation_energy_eV_at_250_C": {"r²SCAN+rVV10": 1.15, "rev-vdW-DF2": 1.09, "optB88-vdW": 1.14, "HSE06-D3(BJ)": 1.13, "ωB97M-V": 1.25}, "log10_rate_constant_per_second": {"r²SCAN+rVV10": [-1.7, 0.9, 2.7, 4.0], "rev-vdW-DF2": [-1.0, 1.5, 3.2, 4.4], "optB88-vdW": [-1.6, 1.0, 2.7, 4.0], "HSE06-D3(BJ)": [-1.5, 1.1, 2.8, 4.1], "ωB97M-V": [-2.9, -0.1, 1.9, 3.3], "spread": [1.9, 1.6, 1.3, 1.1]}}, "log10_reverse_rate_constant_per_second": {"r²SCAN+rVV10": [10.0, 10.4, 10.7, 11.0], "rev-vdW-DF2": [10.3, 10.7, 11.0, 11.2], "optB88-vdW": [10.2, 10.6, 10.9, 11.1], "HSE06-D3(BJ)": [9.5, 10.1, 10.4, 10.7], "ωB97M-V": [8.2, 9.0, 9.5, 9.9], "spread": [2.1, 1.7, 1.5, 1.3]}, "desorption_of_its_by_product": {"log10_prefactor_per_second_at_250_C": 17.4, "arrhenius_activation_energy_eV_at_250_C": {"r²SCAN+rVV10": 0.58, "rev-vdW-DF2": 0.48, "optB88-vdW": 0.58, "HSE06-D3(BJ)": 0.76, "ωB97M-V": 0.63}, "log10_rate_constant_per_second": {"r²SCAN+rVV10": [10.5, 11.9, 12.7, "at once"], "rev-vdW-DF2": [11.7, 12.8, "at once", "at once"], "optB88-vdW": [10.5, 11.8, 12.7, "at once"], "HSE06-D3(BJ)": [8.4, 10.2, 11.3, 12.1], "ωB97M-V": [9.9, 11.4, 12.3, 13.0], "spread": [3.3, 2.6, null, null]}}, "log10_chance_that_a_colliding_molecule_reacts_before_it_leaves": {"r²SCAN+rVV10": [-13.8, -12.0, -10.7, -9.8], "rev-vdW-DF2": [-13.5, -11.7, -10.5, -9.6], "optB88-vdW": [-12.5, -10.8, -9.7, -8.9], "HSE06-D3(BJ)": [-11.9, -9.8, -8.7, -8.0], "ωB97M-V": [-13.4, -11.7, -10.5, -9.6], "spread": [1.9, 2.2, 2.0, 1.8]}, "log10_rate_per_site_per_second_if_it_were_the_only_reaction": {"r²SCAN+rVV10": [-9.7, -7.8, -6.6, -5.7], "rev-vdW-DF2": [-9.4, -7.6, -6.5, -5.6], "optB88-vdW": [-8.3, -6.7, -5.6, -4.9], "HSE06-D3(BJ)": [-7.8, -5.7, -4.6, -4.0], "ωB97M-V": [-9.3, -7.6, -6.4, -5.5], "spread": [1.9, 2.1, 2.0, 1.7]}}, {"equation": "Si–H* + HfCl₄ → Si–HfCl₃* + HCl", "vibrations": "calculated and estimated", "over_its_transition_state_from_the_bound_molecule": {"log10_prefactor_per_second_at_250_C": 12.0, "log10_rate_constant_per_second": {"r²SCAN+rVV10": [-8.0, -4.2, -1.6, 0.3], "rev-vdW-DF2": [-7.3, -3.6, -1.1, 0.7], "optB88-vdW": [-8.3, -4.4, -1.8, 0.1], "HSE06-D3(BJ)": [-7.2, -3.5, -1.1, 0.8], "ωB97M-V": [-9.8, -5.6, -2.8, -0.8], "spread": [2.6, 2.1, 1.7, 1.6]}}, "log10_rate_per_site_per_second_if_it_were_the_only_reaction": {"r²SCAN+rVV10": [-15.9, -13.0, -10.9, -9.4], "rev-vdW-DF2": [-15.6, -12.7, -10.7, -9.3], "optB88-vdW": [-14.8, -12.0, -10.2, -8.8], "HSE06-D3(BJ)": [-12.3, -10.0, -8.5, -7.3], "ωB97M-V": [-16.2, -13.2, -11.1, -9.6], "spread": [3.9, 3.2, 2.6, 2.3]}}]}, "run_times": ["placing of the adsorbate's starts, by geometry alone: 3 s on 4 vCPUs (AMD EPYC).", "relaxations with a learned potential, and not DFT, 2 runs (85 atoms): 4 to 26 s each on one shared H100.", "anneals by molecular dynamics, and relaxations with a learned potential, and not DFT, 3 runs (80 to 85 atoms): 47 to 51 s each on one shared H100.", "search for poses with the learned potential PET-MAD-S 1.6.0 and D3 (85 atoms): 866 s on 16 vCPUs (AMD EPYC).", "r²SCAN+rVV10 relaxation, with the learned potential PET-MAD choosing the steps, 13 runs (80 to 85 atoms): 30 to 134 s each on 16 vCPUs (AMD EPYC, Intel Xeon).", "r²SCAN+rVV10 single point, with a search for lower electronic states, 14 runs (80 to 85 atoms): 46 to 123 s each on 16 vCPUs (AMD EPYC, Intel Xeon).", "r²SCAN+rVV10 relaxation of a molecule in the DFT code, with the learned potential PET-MAD choosing the steps, 3 runs (2 to 5 atoms): 22 to 32 s each on 8 vCPUs (AMD EPYC).", "r²SCAN+rVV10 single point of a molecule in the DFT code, with a search for lower electronic states, 3 runs (2 to 5 atoms): 20 to 35 s each on 8 vCPUs (AMD EPYC).", "search for the step's paths with the learned potential PET-MAD and D3(BJ), 3 runs (85 atoms): 1,426 to 3,693 s each on 16 vCPUs (AMD EPYC).", "first guesses at the step's saddles with the learned potential PET-MAD and D3(BJ), 3 runs (85 atoms): 256 to 316 s each on 16 vCPUs (AMD EPYC).", "searches for saddles and their ends with a learned potential, and not DFT, 9 runs (85 atoms): 8 to 158 s each on one shared H100.", "turning groups about their bonds, with no energies, 3 runs: 2 to 3 s each on 4 vCPUs (AMD EPYC).", "checks of the proposed structures with the learned potential PET-MAD and D3(BJ), 3 runs (85 atoms): 71 to 115 s each on 8 vCPUs (AMD EPYC).", "r²SCAN+rVV10 search for saddles and their ends in the DFT code, with the learned potential PET-MAD choosing the steps, 2 runs (85 atoms): 532 to 852 s each on 16 vCPUs (AMD EPYC).", "rev-vdW-DF2 single point of a molecule in the DFT code, with a search for lower electronic states, 3 runs (2 to 5 atoms): 9 to 39 s each on 8 vCPUs (AMD EPYC, Intel Xeon).", "optB88-vdW single point of a molecule in the DFT code, with a search for lower electronic states, 3 runs (2 to 5 atoms): 24 to 41 s each on 8 vCPUs (AMD EPYC, Intel Xeon).", "HSE06-D3(BJ) single point of a molecule in the DFT code, with a search for lower electronic states, 3 runs (2 to 5 atoms): 10 to 34 s each on 8 vCPUs (AMD EPYC).", "ωB97M-V single point of a molecule in the DFT code, with a search for lower electronic states, 3 runs (2 to 5 atoms): 46 to 73 s each on 8 vCPUs (AMD EPYC, Intel Xeon).", "rev-vdW-DF2 single point, with a search for lower electronic states, 2 runs (80 to 85 atoms): 31 to 51 s each on 16 vCPUs (AMD EPYC).", "optB88-vdW single point, with a search for lower electronic states, 2 runs (80 to 85 atoms): 44 to 76 s each on 16 vCPUs (AMD EPYC, Intel Xeon).", "HSE06-D3(BJ) single point, with a search for lower electronic states, 2 runs (80 to 85 atoms): 14 to 17 s each on one H200.", "ωB97M-V single point, with a search for lower electronic states, 2 runs (80 to 85 atoms): 38 to 43 s each on one H200.", "rev-vdW-DF2 single points on 4 structures in the DFT code, with a search for lower electronic states, 2 runs (85 atoms): 146 to 216 s each on 16 vCPUs (AMD EPYC).", "optB88-vdW single points on 4 structures in the DFT code, with a search for lower electronic states, 2 runs (85 atoms): 203 to 249 s each on 16 vCPUs (AMD EPYC).", "HSE06-D3(BJ) single points on 4 structures in the DFT code, with a search for lower electronic states, 2 runs (85 atoms): 48 s each on one H200.", "ωB97M-V single points on 4 structures in the DFT code, with a search for lower electronic states, 2 runs (85 atoms): 155 to 198 s each on one H200.", "r²SCAN+rVV10 force constants by finite differences in the DFT code, 7 runs (80 to 85 atoms): 87 to 468 s each on 16 vCPUs (AMD EPYC, Intel Xeon).", "r²SCAN+rVV10 force constants by finite differences in the DFT code, 2 runs (5 atoms): 108 to 136 s each on 8 vCPUs (AMD EPYC, Intel Xeon)."]}